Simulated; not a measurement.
{"formula": "MnPS3", "space_group": "C2/m", "property": "relaxed structure and ground state", "method": {"name": "r²SCAN", "program": "dft", "in_general": "The crystal is relaxed with density functional theory in a plane-wave PAW code, using r²SCAN, a meta-GGA functional, with spin. DFT starts from a learned potential's guess (PET-MAD or PET-OMat) where that lies near the starting structure, and from the starting structure too where the guess goes far. A few collinear magnetic orders are tried wherever a moment survives, and the relaxation keeps the starting symmetry unless such an order lowers it. All this is at 0 K, for perfectly ordered crystals, without zero-point energy, spin–orbit coupling, a Hubbard U or long-range dispersion forces."}, "structure": {"cell": {"a": 6.063, "b": 10.505, "c": 7.035, "beta": 106.45}, "sites": [["Mn", "4g", 0, 0.167, 0], ["P", "4i", 0.4461, 0, 0.8371], ["S", "4i", 0.2547, 0, 0.2392], ["S", "8j", 0.2408, 0.3381, 0.2397]], "relaxed_in": "r²SCAN", "starting_structure": "a calculated one from the Materials Project", "before_relaxation": {"space_group": "C2/m", "cell": {"a": 6.076, "b": 10.515, "c": 7.053, "beta": 106.48}, "sites": [["Mn", "4g", 0, 0.1668, 0], ["P", "4i", 0.4462, 0, 0.8378], ["S", "4i", 0.2564, 0, 0.2391], ["S", "8j", 0.2405, 0.3387, 0.2391]]}}, "values": {"volume_Å3_per_atom": 21.49, "density_g_per_cm3": 2.81, "formation_energy_eV_per_atom": -0.668, "cohesive_energy_eV_per_atom": 3.76, "band_gap_eV": 2.0, "least_direct_gap_eV": 2.06, "magnetic_order": "antiferromagnetic", "net_spin_moment_μB_per_formula_unit": 0.0, "largest_atomic_spin_moment_μB": 4.36}, "notes_on_the_results": {"notes": ["Relaxed MnPS₃: space group C2/m, 10 atoms in the primitive cell, 21.49 Å³ per atom, 2.81 g/cm³", "Neighbours: Mn has 6 S at 2.61 Å [MnS₆ octahedron, angles 86 to 96°]. P has 3 S at 2.03 Å and 1 P at 2.20 Å. S1 has 1 P at 2.03 Å and 2 Mn at 2.61 Å. S2 has 1 P at 2.03 Å and 2 Mn at 2.61 Å. The shortest Mn–Mn distance is 3.50 Å.", "The strongest bonds, judged by their lengths, form layers, and the shortest contact between those is S–S at 4.02 Å.", "Formation energy: −0.668 eV per atom, from antiferromagnetic δ-Mn (space group Im-3m, lower in r²SCAN than its usual form), black P (space group Cmce; measured enthalpies usually start from red P or else from white P, which lies higher) and orthorhombic S₈ (space group Fddd).", "Magnetism: antiferromagnetic, with no net moment. Spins are opposed in all of the Mn–Mn pairs at 3.50 Å. The spins form alternating (010) layers, 1.7 to 3.5 Å apart. The moments within atomic spheres, whose radii are about 0.4 of each atom's shortest bond and so grow with it, are Mn ±4.36 μB.", "This is the lowest state found from 12 collinear starts. On the structure relaxed from parallel spins, rougher runs with fewer k-points give the states these energies in meV per Mn, by the share of Mn–Mn pairs that are opposed: this order (all at 3.51 Å and 5/7 at 7.04 Å), −53; 1/3 at 3.51 Å and 4/7 at 7.04 Å, −33; 1/3 at 3.51 Å and 6/7 at 7.04 Å, −33; 1/3 at 3.51 Å and 3/7 at 7.04 Å, −33; parallel, 0. With each relaxed and with the full k-points, this state lies 54 meV per Mn below parallel spins. The list leaves out further states, from −32 up.", "Band gap (r²SCAN): 2.00 eV, indirect, from a point near k = (0.59, 0, −0.67) to a point near k = (0.66, 0, −0.37). The least direct gap is 2.06 eV, at a point near k = (0.35, 1, −0.33). Here k is in the reciprocal axes of the conventional cell."]}, "run_times": {"this_calculation": ["r²SCAN single point, 3 runs (10 atoms, spin-polarised): from 9 s (45 k-points) to 13 s (4×4×4 k-mesh, light settings) on 4 vCPUs, summing to 32 s.", "r²SCAN single point, 11 runs (spin-polarised): from 5 s to 10 s (both of those: 20 atoms, 32 k-points, light settings) on 16 vCPUs, summing to 66 s.", "r²SCAN relaxation, 4 runs (10 atoms, spin-polarised): from 10 s (180 k-points, 2 steps) to 66 s (80 k-points, 9 steps) on 16 vCPUs, summing to 1.8 min.", "r²SCAN single point with band energies, 3 runs (10 atoms, 180 k-points, spin-polarised): from 9 s (bands at 22 k-points) to 12 s (bands at 99 k-points) on 16 vCPUs (AMD EPYC), summing to 31 s.", "Together these used 56 vCPU-minutes."]}}